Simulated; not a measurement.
{"material": "amorphous Y₀.₈Sr₀.₂O₁.₄ on Si", "family": "amorphous insulators on silicon, germanium and other cubic channels", "design": {"channel": "Si", "host": "Y", "guest": "Sr", "share": 0.2, "nitrogen": 0}, "what": "one cell of amorphous Y₀.₈Sr₀.₂O₁.₄", "formula": "Sr8Y32O56", "method": "Quenched from the melt with the learned potential PET-MAD, which also gave the vibrations, and relaxed with its cell in r²SCAN (our DFT code). The gap with vibrations is from one snapshot, so its difference from the gap at rest is noisy. A gap is at Γ. It passes over one filled level for every 20 anions, and up to as many empty ones that are spread over fewer than ten atoms. The optical permittivity is from r²SCAN in VASP.", "check_against_measurements": {"summary": "This method failed its check, against internal photoemission from one group on 12 channels and photoemission from seven groups on silicon. Between channels, a change in the insulator's conduction edge over the channel's valence edge was 0.68 eV off (root mean square), where 0.5 was allowed and predicting no change gives 0.70. A change of insulator was 0.69 eV off for electrons, against 0.64, and 0.87 for holes, against 0.92. Without silica, both were about twice as far off as predicting no change. Against internal photoemission, the conduction edges of insulators other than silica lay 0.5 eV too low on silicon, on average, and 0.5 eV too high on germanium. Barriers for holes were 0.7 eV too high on average, and Al₂O₃'s and HfO₂'s on silicon 0.9 to 2.3 eV too high. Nine of the alloy channels weren't compared, SiGe among them. The channel's gap, which the barrier for electrons subtracts, is unchecked, as are the density, the permittivity and the bonds.", "properties": {}}, "caveats": ["By our own rule, a cell is partly crystallised if its cations' strongest Bragg peak is over half a perfect crystal's. Glassy ones have 0.15 to 0.4 of it, and some lie between.", "The hybrid's gaps of these glasses can miss those of real films by about 2 eV either way. Silica's is 9.9 eV against a measured 8.9 (Afanas'ev and Stesmans, 2000)."], "quench_ps": 13.8, "partly_crystallised": false, "density_g_cm3": 4.745, "optical_permittivity_zz": 3.68, "gap_ev": {"r2scan": 3.694, "hse06": 4.652, "dielectric_dependent_pbe0": 5.573, "dielectric_dependent_pbe0_with_vibrations": 5.301}, "cations": {"Sr": {"anions_around": 5.5, "median_bond_angstrom": 2.503}, "Y": {"anions_around": 5.938, "median_bond_angstrom": 2.277}}, "largest_force_left_ev_angstrom": 0.033, "structure_from_learned_potential": {"lattice_angstrom": [[11.595, 0.0, 0.0], [0.0, 11.595, 0.0], [0.0, 0.0, 11.595]], "sites_fractional": [["O", 0.1211, 0.6654, 0.4858], ["O", 0.479, 0.1381, 0.0942], ["Sr", 0.2667, 0.8217, 0.5369], ["Sr", 0.0057, 0.0773, 0.396], ["O", 0.5658, 0.668, 0.1013], ["Y", 0.4947, 0.718, 0.262], ["Y", 0.6495, 0.0833, 0.999], ["O", 0.1236, 0.1686, 0.5348], ["Y", 0.9331, 0.5915, 0.1485], ["Y", 0.6477, 0.5259, 0.9486], ["O", 0.8968, 0.7387, 0.0296], ["Y", 0.9906, 0.7728, 0.3811], ["O", 0.3284, 0.4054, 0.3157], ["Sr", 0.2837, 0.0759, 0.9899], ["Y", 0.1234, 0.3551, 0.1313], ["O", 0.8033, 0.527, 0.8125], ["Y", 0.8834, 0.3405, 0.9381], ["O", 0.8724, 0.9446, 0.2918], ["O", 0.5952, 0.0908, 0.821], ["O", 0.8437, 0.7713, 0.5165], ["Y", 0.2462, 0.7963, 0.8366], ["O", 0.3922, 0.7626, 0.7055], ["Y", 0.2027, 0.5634, 0.3451], ["Y", 0.7136, 0.3729, 0.1914], ["Y", 0.7513, 0.0938, 0.7057], ["O", 0.1567, 0.8984, 0.7071], ["Sr", 0.9855, 0.2663, 0.6479], ["O", 0.6216, 0.8197, 0.8429], ["O", 0.847, 0.7052, 0.2708], ["O", 0.547, 0.4202, 0.0882], ["Y", 0.9495, 0.8932, 0.9264], ["O", 0.1465, 0.6483, 0.7733], ["Sr", 0.2277, 0.0852, 0.6815], ["Y", 0.5069, 0.9271, 0.732], ["Y", 0.7292, 0.6286, 0.4023], ["Y", 0.4718, 0.4491, 0.4485], ["O", 0.3271, 0.6332, 0.2175], ["Y", 0.2319, 0.2687, 0.4199], ["O", 0.9148, 0.0114, 0.7656], ["O", 0.0549, 0.4269, 0.7549], ["Y", 0.7229, 0.4081, 0.678], ["Y", 0.3941, 0.5506, 0.0551], ["Y", 0.5035, 0.7994, 0.9763], ["Y", 0.9579, 0.3823, 0.3734], ["O", 0.6438, 0.8062, 0.3361], ["O", 0.0413, 0.4866, 0.997], ["O", 0.1206, 0.4166, 0.4785], ["O", 0.5981, 0.9243, 0.1048], ["O", 0.8016, 0.4749, 0.0567], ["O", 0.3824, 0.2918, 0.5448], ["O", 0.3768, 0.1516, 0.3261], ["O", 0.6667, 0.9338, 0.6246], ["O", 0.9272, 0.7681, 0.7818], ["O", 0.842, 0.358, 0.5267], ["Y", 0.4365, 0.2984, 0.1948], ["Sr", 0.7374, 0.7289, 0.7039], ["O", 0.8183, 0.2661, 0.7769], ["O", 0.8197, 0.9836, 0.0299], ["Y", 0.4783, 0.1411, 0.492], ["O", 0.2659, 0.2111, 0.8384], ["O", 0.3678, 0.8755, 0.2335], ["O", 0.6248, 0.5562, 0.5856], ["O", 0.8363, 0.0874, 0.5246], ["Y", 0.1967, 0.3792, 0.8716], ["Y", 0.1786, 0.5317, 0.6252], ["O", 0.0928, 0.2387, 0.2785], ["O", 0.3967, 0.0098, 0.5927], ["O", 0.136, 0.9016, 0.9931], ["O", 0.3172, 0.4579, 0.7546], ["O", 0.8429, 0.25, 0.2908], ["O", 0.0934, 0.7093, 0.2372], ["O", 0.5659, 0.5684, 0.3423], ["O", 0.3857, 0.9333, 0.8877], ["O", 0.6239, 0.2349, 0.5989], ["O", 0.5794, 0.4281, 0.7974], ["Y", 0.4574, 0.5804, 0.7141], ["Y", 0.7291, 0.2238, 0.4364], ["O", 0.6153, 0.0646, 0.38], ["O", 0.0338, 0.246, 0.0072], ["O", 0.3459, 0.5697, 0.5248], ["Y", 0.7726, 0.8421, 0.1612], ["O", 0.0588, 0.4823, 0.2482], ["Y", 0.7368, 0.9294, 0.4477], ["Y", 0.4915, 0.0143, 0.239], ["Y", 0.9834, 0.8854, 0.6441], ["Sr", 0.9185, 0.126, 0.1427], ["O", 0.7605, 0.2348, 0.0496], ["O", 0.3136, 0.7163, 0.9992], ["O", 0.0757, 0.9078, 0.4748], ["O", 0.8171, 0.4877, 0.3051], ["Sr", 0.4604, 0.2705, 0.7584], ["O", 0.58, 0.313, 0.3302], ["O", 0.293, 0.3814, 0.0523], ["Y", 0.9829, 0.5969, 0.8482], ["Y", 0.2232, 0.7936, 0.1396], ["O", 0.489, 0.614, 0.8971]]}, "structure_after_r2scan": {"lattice_angstrom": [[11.364, 0.076, -0.165], [0.076, 11.741, -0.111], [-0.165, -0.111, 11.655]], "sites_fractional": [["O", 0.1123, 0.6666, 0.4887], ["O", 0.478, 0.143, 0.0953], ["Sr", 0.2667, 0.8157, 0.5421], ["Sr", 0.0079, 0.0771, 0.3991], ["O", 0.567, 0.675, 0.1074], ["Y", 0.4884, 0.7282, 0.2625], ["Y", 0.6472, 0.0806, 0.9991], ["O", 0.1306, 0.1717, 0.5336], ["Y", 0.9381, 0.5873, 0.1449], ["Y", 0.652, 0.5184, 0.9443], ["O", 0.9223, 0.7184, 0.0107], ["Y", 0.9883, 0.7768, 0.3783], ["O", 0.321, 0.4068, 0.3118], ["Sr", 0.2772, 0.0796, 0.9868], ["Y", 0.1328, 0.3552, 0.1366], ["O", 0.7974, 0.5308, 0.8093], ["Y", 0.8933, 0.3331, 0.9389], ["O", 0.8727, 0.9401, 0.2975], ["O", 0.5972, 0.0923, 0.82], ["O", 0.8378, 0.7677, 0.5089], ["Y", 0.248, 0.7958, 0.8389], ["O", 0.3964, 0.7615, 0.7105], ["Y", 0.2038, 0.5673, 0.349], ["Y", 0.718, 0.3675, 0.1854], ["Y", 0.7543, 0.0968, 0.7048], ["O", 0.1553, 0.8901, 0.7074], ["Sr", 0.9914, 0.2767, 0.6406], ["O", 0.6293, 0.8261, 0.8473], ["O", 0.8444, 0.7045, 0.2583], ["O", 0.5504, 0.4232, 0.0899], ["Y", 0.9448, 0.8859, 0.923], ["O", 0.1483, 0.6462, 0.7833], ["Sr", 0.2173, 0.0773, 0.6849], ["Y", 0.509, 0.9307, 0.7366], ["Y", 0.7334, 0.6336, 0.3891], ["Y", 0.476, 0.4561, 0.4508], ["O", 0.3242, 0.6351, 0.2168], ["Y", 0.2341, 0.2736, 0.4215], ["O", 0.9153, 0.0034, 0.7679], ["O", 0.052, 0.4309, 0.7567], ["Y", 0.7215, 0.4046, 0.678], ["Y", 0.3996, 0.555, 0.0581], ["Y", 0.5068, 0.7985, 0.975], ["Y", 0.9575, 0.381, 0.3702], ["O", 0.6448, 0.8146, 0.3302], ["O", 0.0474, 0.4752, 0.9984], ["O", 0.1157, 0.4163, 0.4845], ["O", 0.5925, 0.9288, 0.105], ["O", 0.8081, 0.4655, 0.0536], ["O", 0.3917, 0.2994, 0.5407], ["O", 0.3759, 0.1575, 0.326], ["O", 0.6665, 0.9348, 0.6241], ["O", 0.9214, 0.7627, 0.7734], ["O", 0.8383, 0.3602, 0.522], ["Y", 0.4374, 0.3039, 0.1942], ["Sr", 0.7287, 0.7252, 0.7001], ["O", 0.8281, 0.2661, 0.7729], ["O", 0.8208, 0.9751, 0.0353], ["Y", 0.4764, 0.1398, 0.4965], ["O", 0.2616, 0.2127, 0.8349], ["O", 0.3596, 0.8818, 0.2323], ["O", 0.6071, 0.5408, 0.5907], ["O", 0.8386, 0.0872, 0.5253], ["Y", 0.1984, 0.3826, 0.8734], ["Y", 0.1709, 0.5345, 0.6283], ["O", 0.0917, 0.2406, 0.2806], ["O", 0.3949, 0.0159, 0.6002], ["O", 0.1336, 0.9026, 0.9922], ["O", 0.3149, 0.4547, 0.7524], ["O", 0.8418, 0.2457, 0.2902], ["O", 0.093, 0.7086, 0.2402], ["O", 0.5578, 0.5845, 0.3511], ["O", 0.3869, 0.9359, 0.8889], ["O", 0.6285, 0.2293, 0.5997], ["O", 0.5798, 0.4196, 0.8001], ["Y", 0.4531, 0.5746, 0.716], ["Y", 0.7274, 0.2248, 0.4343], ["O", 0.6117, 0.0669, 0.3807], ["O", 0.0438, 0.2384, 0.0142], ["O", 0.3379, 0.5705, 0.5257], ["Y", 0.765, 0.8471, 0.1669], ["O", 0.0607, 0.4807, 0.2502], ["Y", 0.7352, 0.933, 0.4502], ["Y", 0.4846, 0.0208, 0.2373], ["Y", 0.9783, 0.8782, 0.6435], ["Sr", 0.9259, 0.1237, 0.1419], ["O", 0.7658, 0.2284, 0.0451], ["O", 0.3187, 0.7207, 0.002], ["O", 0.0748, 0.9081, 0.4787], ["O", 0.8171, 0.4886, 0.2986], ["Sr", 0.4566, 0.2679, 0.7544], ["O", 0.5843, 0.3226, 0.3278], ["O", 0.2998, 0.3849, 0.0524], ["Y", 0.9795, 0.5994, 0.8554], ["Y", 0.217, 0.7928, 0.1374], ["O", 0.4939, 0.6137, 0.8978]]}, "run_times": ["r²SCAN and HSE06 on the channel's crystal in our DFT code (8 atoms): 26 s on 16 vCPUs (Intel Xeon).", "melt, quench and vibrations of the glass with PET-MAD, 6 runs (96 atoms): 1,679 to 1,989 s each on 4 vCPUs (AMD EPYC).", "r²SCAN relaxation of the glass in our DFT code, 6 runs (96 atoms): 78 to 909 s each on 16 vCPUs (AMD EPYC, Intel Xeon).", "levels of the glass in our DFT code, once with HSE06 and twice with dielectric-dependent PBE0, 6 runs (96 atoms): 176 to 402 s each on 16 vCPUs (AMD EPYC).", "melt and quench of the insulator on the channel with PET-MAD, 10 runs (212 atoms): 587 to 1,055 s each on 16 vCPUs (AMD EPYC, Intel Xeon).", "r²SCAN relaxation of the stack in our DFT code, 10 runs (212 atoms): 117 to 245 s each on 16 vCPUs (AMD EPYC, Intel Xeon)."]}